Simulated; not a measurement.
{"formula": "C14H7NaO8", "space_group": "P-1", "property": "Bader charges", "method": {"name": "r²SCAN+rVV10, with Bader's analysis of the density", "program": "our DFT code", "known_error": "In our tests on over 100 crystals, our DFT code's and VASP's mean charges of an element differed by 0.01 e in the median, and by about 0.3 e at most, in perchlorates, where our DFT code's match a calculation with all the electrons."}, "notes": ["Sites are numbered by element in the order of the structure's list, and are given only where an element's atoms differ by 0.05 e or more.", "A Bader charge is not an oxidation state: in a salt it's usually smaller, and in an alloy it also counts how the atoms share the space.", "Our own script averages the atoms' charges, and gives any maximum of the density on a bond between two like atoms of a non-metal or metalloid to those atoms.", "The remaining notes are on the crystal's structure and ground state.", "The gap in r²SCAN+rVV10 is typically 20 to 30% too narrow, by our tests."], "caution": "The crystal's structure or ground state is in some doubt; see the notes after the results.", "structure": {"cell": {"a": 7.838, "b": 9.199, "c": 9.199, "alpha": 97.91, "beta": 106.5, "gamma": 111.55}, "sites": [["Na", "2i", 0.2436, 0.0207, 0.0942], ["H", "2i", 0.1028, 0.0754, 0.8061], ["H", "2i", 0.1282, 0.2246, 0.9328], ["H", "2i", 0.1396, 0.6761, 0.1676], ["H", "2i", 0.1647, 0.8883, 0.3841], ["H", "2i", 0.335, 0.2499, 0.6755], ["H", "2i", 0.3668, 0.4597, 0.8961], ["H", "2i", 0.5178, 0.8738, 0.1037], ["C", "2i", 0.2035, 0.4179, 0.1954], ["C", "2i", 0.174, 0.666, 0.2875], ["C", "2i", 0.2067, 0.5346, 0.3207], ["C", "2i", 0.1874, 0.7838, 0.4085], ["C", "2i", 0.2456, 0.5149, 0.4747], ["C", "2i", 0.2714, 0.2604, 0.3801], ["C", "2i", 0.2746, 0.3779, 0.5055], ["C", "2i", 0.2394, 0.7748, 0.5624], ["C", "2i", 0.2627, 0.6365, 0.6001], ["C", "2i", 0.3164, 0.3574, 0.6555], ["C", "2i", 0.3071, 0.6118, 0.7533], ["C", "2i", 0.3334, 0.4752, 0.7784], ["C", "2i", 0.2815, 0.9244, 0.6819], ["C", "2i", 0.3291, 0.7296, 0.8954], ["O", "2i", 0.0603, 0.1073, 0.8912], ["O", "2i", 0.1507, -0.0281, 0.6678], ["O", "2i", 0.1993, 0.7702, 0.9044], ["O", "2i", 0.1854, 0.4284, 0.0626], ["O", "2i", 0.2311, 0.2857, 0.2314], ["O", "2i", 0.3095, 0.1463, 0.3926], ["O", "2i", 0.457, -0.004, 0.7845], ["O", "2i", 0.5012, 0.7809, 1.0075]], "relaxed_in": "r²SCAN+rVV10", "starting_structure": "a measured one from the Crystallography Open Database"}, "values": {"mean_charges_e": {"Na": 0.9, "H": 0.34, "C": 0.47, "O": -1.24}, "charges_of_unlike_sites_e": {"H1": 0.64, "H2": 0.61, "H3": 0.12, "H4": 0.14, "H5": 0.13, "H6": 0.1, "H7": 0.65, "C1": 1.56, "C2": -0.01, "C3": 0.01, "C4": 0.01, "C5": -0.01, "C6": 1.56, "C7": 0.0, "C8": -0.02, "C9": 0.02, "C10": 0.0, "C11": -0.03, "C12": 0.0, "C13": 1.77, "C14": 1.73, "O1": -1.28, "O2": -1.25, "O3": -1.25, "O4": -1.22, "O5": -1.16, "O6": -1.21, "O7": -1.28, "O8": -1.25}, "mean_basin_volumes_Å3": {"Na": 8.8, "H": 3.8, "C": 8.5, "O": 16.3}}, "ground_state": {"method": "r²SCAN+rVV10", "program": "our DFT code", "energy_above_hull_meV_per_atom": 170, "magnetic_order": "none"}, "notes_on_the_results": {"notes": ["The remaining notes are on the crystal's structure and ground state.", "The crystal's relaxation moved far from the starting structure.", "Its volume ends 7% smaller than in the measured structure from which it began. The calculation leaves out thermal and zero-point expansion."]}, "run_times": {"this_property": ["Our DFT code, r²SCAN+rVV10 single point with Bader charges (60 atoms, 80 k-points): 48 s on 16 vCPUs (AMD EPYC)."]}}